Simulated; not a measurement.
{"formula": "Ba2CaCuMo2F14", "space_group": "C2/c", "property": "effective masses", "method": {"name": "r²SCAN+U without spin–orbit coupling or phonons, as the bare bands' conductivity masses, averaged over each edge's carriers at 300 K", "program": "The DFT code and BoltzTraP2 26.3.1"}, "notes": ["A carrier's mass is the harmonic mean over directions.", "The distance to the next band is the least at one k-point, among the states within 0.1 eV of the edge.", "A density-of-states mass is that of one band with both spins which would hold as many carriers.", "The moments are held in their order, which a real crystal may have lost at 300 K. Another order, even of nearly the same energy, can halve or double a heavy mass.", "Values are capped at 50 mₑ. A heavier mass is only rough, and the interpolation's noise can make it far too light.", "These masses can depend strongly on the U, and with the same U two codes differed by a quarter in one of our tests. Real carriers in such a crystal may hop as small polarons, which are left out.", "Coordinates of k are in the reciprocal axes of the conventional cell.", "The remaining notes are on the crystal's structure and ground state.", "The gap in r²SCAN+U may be too narrow, but a U on Mo or W can also open a gap in a crystal that is really a metal.", "r²SCAN+U can choose the wrong magnetic order, or give one to a crystal that really has none."], "caution": "Some of these results are doubtful; see the notes after them.", "values": {"electron_mass_mₑ": "over 50", "electron_masses_by_direction_mₑ": {"along b": "over 50", "along c": "over 50", "along a": "over 50"}, "electron_density_of_states_mass_mₑ": 19, "effective_density_of_conduction_states_at_300_K_per_cm3": 2e+21, "conduction_bottom_at": "zone-boundary point k = (1, 0, 0)", "distance_to_the_next_conduction_band_of_its_spin_eV": 0.0, "distance_to_the_conduction_bottom_of_the_other_spin_eV": 3.53, "hole_mass_mₑ": "over 50", "hole_masses_by_direction_mₑ": {"along b": 43, "along a": 48, "along c": "over 50"}, "hole_density_of_states_mass_mₑ": 18, "effective_density_of_valence_states_at_300_K_per_cm3": 2e+21, "valence_top_at": "zone-boundary point k = (0.5, 0.5, 0)", "distance_to_the_next_valence_band_of_its_spin_eV": 0.0, "distance_to_the_valence_top_of_the_other_spin_eV": 1.36}, "structure": {"cell": {"a": 14.027, "b": 5.423, "c": 15.175, "beta": 90.23}, "sites": [["Ba", "8f", 0.1857, 0.4198, 0.1231], ["Ca", "4e", 0, 0.9238, 0.25], ["Cu", "4a", 0, 0, 0], ["Mo", "8f", 0.1211, 0.4724, 0.3759], ["F", "8f", 0.0142, 0.4135, 0.6584], ["F", "8f", 0.0424, 0.0782, 0.1147], ["F", "8f", 0.0834, 0.2855, 0.4902], ["F", "8f", 0.1205, 0.1969, 0.2818], ["F", "8f", 0.1415, 0.2298, 0.9589], ["F", "8f", 0.1633, 0.2992, 0.7749], ["F", "8f", 0.2403, 0.1068, 0.5974]], "relaxed_in": "r²SCAN+U (U = 2.7 eV on Mo)", "starting_structure": "a calculated one from the Materials Project"}, "ground_state": {"method": "r²SCAN+U", "program": "dft", "energy_above_hull_meV_per_atom": 10, "magnetic_order": "ferrimagnetic", "kind_of_order_is_decided_in_this_method": false}, "notes_on_the_results": {"notes": ["Electrons, whose edge lies at the zone-boundary point k = (1, 0, 0): 300 mₑ along b, 800 along c and 2400 along a, with a harmonic mean of 590. Their density-of-states mass, that of one band with both spins which would hold as many carriers as all their valleys do, is 18.7 mₑ. At the edge's own wavevector, the next band of its spin lies 0.01 eV higher. Among the states within 0.1 eV of the edge, that vertical distance falls to zero. The other spin's edge lies about 3.53 eV higher.", "The valence band comes within 0.02 eV of its top at the zone-boundary point k = (1, 0, 0) too.", "Holes, whose edge lies at the zone-boundary point k = (0.5, 0.5, 0): 43.4 mₑ along b, 47.6 along a and 710 along c, with a harmonic mean of 66. Their band comes within 0.02 eV of that edge at the zone-boundary point k = (1, 0, 0), where the gap counts as direct. Their density-of-states mass, that of one band with both spins which would hold as many carriers as all their valleys do, is 18.3 mₑ. At the edge's own wavevector, the next band of its spin lies 0.02 eV lower. Among the states within 0.1 eV of the edge, that vertical distance falls to zero. The other spin's edge lies about 1.36 eV lower.", "The gap of these bands, 1.34 eV, is well under HSE06's, 2.40, but HSE06 can overstate the gaps of such compounds, so either may be the nearer.", "A check of the slopes at some points suggests that the interpolation makes the holes about 9% too heavy.", "The remaining notes are on the crystal's structure and ground state.", "The magnetic order is undecided, since the lowest states are too close to rank with confidence."], "on_the_method": {"known_error": "We have no test on magnets or on bands as narrow as its electrons' and holes', whose masses depend strongly on the functional and the U, and whose real carriers often hop as small polarons."}}, "run_times": {"this_property": ["r²SCAN+U single point with band energies, 7 runs (40 atoms, 80 k-points, spin-polarised): from 78 s (bands at 1 k-point) to 7.3 min (bands at 160 k-points) on 16 vCPUs (Intel Xeon), summing to 23 min.", "BoltzTraP2, band interpolation and Boltzmann transport (40 atoms, 14 bands, 48 irreducible k-points): 4 s on 4 vCPUs (Intel Xeon).", "Together these used 6.2 vCPU-hours."]}}